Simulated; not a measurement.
{"formula": "Na2ThSnSe4", "space_group": "P2/m", "property": "band gap", "method": {"name": "HSE06, without phonons or spin–orbit coupling, but for the values that name the coupling", "program": "dft", "known_error": "In our tests on 150 semiconductors to which it gave 1 to 4 eV, HSE06 missed the measured gap by 0.3 eV on average, and was up to about 1 eV too narrow in ionic ones."}, "notes": ["HSE06's band edges were sought on its k-mesh, at points where the ground state's bands lie at or near their edges, and where its own levels pointed to a narrower gap. So a place that symmetry doesn't fix is usually taken from those bands, and is only rough.", "The change that spin–orbit coupling makes to the gap is from HSE06 made self-consistent with it.", "Coordinates of k are in the reciprocal axes of the conventional cell."], "values": {"band_gap_eV": 1.54, "gap_type": "indirect", "valence_top_at": "near k = (0, 0.06, 0.5)", "conduction_bottom_at": "Γ", "least_direct_gap_eV": 1.73, "least_direct_gap_at": "zone-boundary point k = (0.5, 0, −0.5)", "band_gap_with_spin_orbit_eV": 1.53, "least_direct_gap_with_spin_orbit_eV": 1.72}, "structure": {"cell": {"a": 7.192, "b": 4.272, "c": 7.459, "beta": 109.41}, "sites": [["Na", "1a", 0, 0, 0], ["Na", "1f", 0, 0.5, 0.5], ["Th", "1e", 0.5, 0.5, 0], ["Sn", "1g", 0.5, 0, 0.5], ["Se", "2m", 0.2619, 0, 0.7608], ["Se", "2n", 0.2618, 0.5, 0.2427]], "relaxed_in": "r²SCAN+rVV10", "starting_structure": "a calculated one from the Alexandria database"}, "ground_state": {"method": "r²SCAN+rVV10", "program": "dft", "energy_above_hull_meV_per_atom": 32, "band_gap_eV": 1.28, "band_gap_with_spin_orbit_eV": 1.27, "magnetic_order": "none"}, "run_times": {"this_property": ["HSE06 single point with band energies, 2 runs (8 atoms): 14 s (16 k-points, bands at 1 k-point) and 30 s (80 k-points, bands at 4 k-points) on 16 vCPUs (Intel Xeon).", "HSE06+SOC single point with band energies (8 atoms, 16 k-points, bands at 1 k-point): 76 s on 16 vCPUs (Intel Xeon).", "Together these used 32 vCPU-minutes."]}}